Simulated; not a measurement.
{"material": "amorphous Ca₀.₇Al₀.₃O₀.₉₉N₀.₁₁ on GaN", "family": "amorphous insulators on GaN and silicon carbide", "design": {"channel": "GaN", "host": "Ca", "guest": "Al", "share": 0.3, "nitrogen": 0.1}, "what": "one periodic stack of amorphous Ca₀.₇Al₀.₃O₀.₉₉N₀.₁₁ and GaN(0001), with two interfaces", "formula": "Al18Ca42Ga120H18N128O66", "method": "Quenched from the melt with the learned potential PET-MAD, and partly relaxed in r²SCAN with the channel's inner planes held. The barriers use this stack's line-up, HSE06 edges for the channel, and dielectric-dependent PBE0 edges for the vibrating glass. The channel is two mirrored halves, whose backs are capped with hydrogen and face each other across a gap.", "check_against_measurements": {"summary": "Barriers for holes were compared with 18 photoemission values from three groups, mostly of simple oxides on GaN. A change of insulator within one group's values was 0.63 eV off, against 1.03 eV for predicting no change, but among the metal oxides alone it was hardly better than predicting no change. Barriers for electrons failed the same check (1.6 eV off, no better than no change), and oxynitrides, the interface's own dipole and the other properties are unchecked.", "properties": {"barrier for holes": {"bar": "missed, with an error in a change of 0.63 eV, where 0.5 was allowed and predicting no change gives 1.03", "least_change_taken_as_resolved": "0.65 eV"}}, "failed": {"barrier for electrons": "an error in a change of 1.63 eV, against a bar of 0.50 and 1.60 for predicting no change"}}, "known_limit": "Against 12 measured cases on GaN and SiC, ten of this method's conduction edges were within about 0.8 eV, as often high as low. MgO's was about 3 eV too low, and that of an oxide of Al and Ti 1.5 eV too high. So a change in the barrier for electrons between insulators was no better than predicting none.", "caveats": ["By our own rule, a cell is partly crystallised if its cations' strongest Bragg peak is over half a perfect crystal's. Glassy ones have 0.15 to 0.4 of it, and some lie between.", "The hybrid's gaps of these glasses can miss those of real films by about 2 eV either way. Silica's is 9.9 eV against a measured 8.9 (Afanas'ev and Stesmans, 2000), and MgO's barriers on GaN are 2.3 eV for holes and 0.1 for electrons, against a measured 1.2 and 2.8 (Supardan and colleagues, 2019)."], "quench_ps": 13.8, "partly_crystallised": false, "strongest_bragg_peak_of_the_cations": 0.247, "barriers_ev": {"electrons": 1.768, "holes": -0.287}, "r2scan_gap_at_one_k_point_ev": 0.703, "largest_force_left_ev_angstrom": 0.063, "structure_from_learned_potential": {"lattice_angstrom": [[9.567, 5.524, 0.0], [-9.567, 5.524, 0.0], [0.0, 0.0, 50.78]], "sites_fractional": [["Ga", 0.003, 0.4986, 0.5508], ["Ga", 0.169, 0.8381, 0.5518], ["Ga", 0.0038, 0.9973, 0.5569], ["Ga", 0.1683, 0.3305, 0.5501], ["Ga", 0.3331, 0.6678, 0.5547], ["Ga", 0.3368, 0.1672, 0.5497], ["Ga", 0.5013, 0.5046, 0.5512], ["Ga", 0.6694, 0.8357, 0.5534], ["Ga", 0.5032, 0.0017, 0.5533], ["Ga", 0.6669, 0.3345, 0.5504], ["Ga", 0.8386, 0.6668, 0.552], ["Ga", 0.8348, 0.1647, 0.5491], ["N", 0.1676, 0.668, 0.5404], ["N", 0.3391, 0.0005, 0.5392], ["N", 0.1652, 0.1609, 0.54], ["N", 0.3344, 0.5025, 0.5399], ["N", 0.5012, 0.8332, 0.5407], ["N", 0.504, 0.3395, 0.5384], ["N", 0.6717, 0.6698, 0.541], ["N", 0.8387, 0.998, 0.5404], ["N", 0.6674, 0.1681, 0.5396], ["N", 0.8357, 0.5002, 0.5395], ["N", 0.9997, 0.8338, 0.5399], ["N", 0.0012, 0.3327, 0.5383], ["Ga", 0.1676, 0.6673, 0.5016], ["Ga", 0.3344, 0.9995, 0.501], ["Ga", 0.165, 0.1644, 0.5014], ["Ga", 0.3336, 0.5012, 0.5013], ["Ga", 0.5, 0.8331, 0.502], ["Ga", 0.5004, 0.3344, 0.5005], ["Ga", 0.6677, 0.6676, 0.5016], ["Ga", 0.8348, 0.9985, 0.5017], ["Ga", 0.6658, 0.1662, 0.5009], ["Ga", 0.8338, 0.5005, 0.5009], ["Ga", 0.0001, 0.8344, 0.5016], ["Ga", 0.0002, 0.3335, 0.5003], ["N", 0.0, 0.5, 0.4888], ["N", 0.1667, 0.8333, 0.4888], ["N", 0.0, 0.0, 0.4888], ["N", 0.1667, 0.3333, 0.4888], ["N", 0.3333, 0.6667, 0.4888], ["N", 0.3333, 0.1667, 0.4888], ["N", 0.5, 0.5, 0.4888], ["N", 0.6667, 0.8333, 0.4888], ["N", 0.5, 0.0, 0.4888], ["N", 0.6667, 0.3333, 0.4888], ["N", 0.8333, 0.6667, 0.4888], ["N", 0.8333, 0.1667, 0.4888], ["Ga", 0.0, 0.5, 0.4502], ["Ga", 0.1667, 0.8333, 0.4502], ["Ga", 0.0, 0.0, 0.4502], ["Ga", 0.1667, 0.3333, 0.4502], ["Ga", 0.3333, 0.6667, 0.4502], ["Ga", 0.3333, 0.1667, 0.4502], ["Ga", 0.5, 0.5, 0.4502], ["Ga", 0.6667, 0.8333, 0.4502], ["Ga", 0.5, 0.0, 0.4502], ["Ga", 0.6667, 0.3333, 0.4502], ["Ga", 0.8333, 0.6667, 0.4502], ["Ga", 0.8333, 0.1667, 0.4502], ["N", 0.1667, 0.6667, 0.4376], ["N", 0.3333, 1.0, 0.4376], ["N", 0.1667, 0.1667, 0.4376], ["N", 0.3333, 0.5, 0.4376], ["N", 0.5, 0.8333, 0.4376], ["N", 0.5, 0.3333, 0.4376], ["N", 0.6667, 0.6667, 0.4376], ["N", 0.8333, 1.0, 0.4376], ["N", 0.6667, 0.1667, 0.4376], ["N", 0.8333, 0.5, 0.4376], ["N", 0.0, 0.8333, 0.4376], ["N", 1.0, 0.3333, 0.4376], ["Ga", 0.1667, 0.6667, 0.3991], ["Ga", 0.3333, 1.0, 0.3991], ["Ga", 0.1667, 0.1667, 0.3991], ["Ga", 0.3333, 0.5, 0.3991], ["Ga", 0.5, 0.8333, 0.3991], ["Ga", 0.5, 0.3333, 0.3991], ["Ga", 0.6667, 0.6667, 0.3991], ["Ga", 0.8333, 1.0, 0.3991], ["Ga", 0.6667, 0.1667, 0.3991], ["Ga", 0.8333, 0.5, 0.3991], ["Ga", 0.0, 0.8333, 0.3991], ["Ga", 1.0, 0.3333, 0.3991], ["N", 0.0, 0.5, 0.3865], ["N", 0.1667, 0.8333, 0.3865], ["N", 0.0, 0.0, 0.3865], ["N", 0.1667, 0.3333, 0.3865], ["N", 0.3333, 0.6667, 0.3865], ["N", 0.3333, 0.1667, 0.3865], ["N", 0.5, 0.5, 0.3865], ["N", 0.6667, 0.8333, 0.3865], ["N", 0.5, 0.0, 0.3865], ["N", 0.6667, 0.3333, 0.3865], ["N", 0.8333, 0.6667, 0.3865], ["N", 0.8333, 0.1667, 0.3865], ["Ga", 0.0, 0.5, 0.348], ["Ga", 0.1667, 0.8333, 0.348], ["Ga", 0.0, 0.0, 0.348], ["Ga", 0.1667, 0.3333, 0.348], ["Ga", 0.3333, 0.6667, 0.348], ["Ga", 0.3333, 0.1667, 0.348], ["Ga", 0.5, 0.5, 0.348], ["Ga", 0.6667, 0.8333, 0.348], ["Ga", 0.5, 0.0, 0.348], ["Ga", 0.6667, 0.3333, 0.348], ["Ga", 0.8333, 0.6667, 0.348], ["Ga", 0.8333, 0.1667, 0.348], ["N", 0.1667, 0.6667, 0.3353], ["N", 0.3333, 1.0, 0.3353], ["N", 0.1667, 0.1667, 0.3353], ["N", 0.3333, 0.5, 0.3353], ["N", 0.5, 0.8333, 0.3353], ["N", 0.5, 0.3333, 0.3353], ["N", 0.6667, 0.6667, 0.3353], ["N", 0.8333, 1.0, 0.3353], ["N", 0.6667, 0.1667, 0.3353], ["N", 0.8333, 0.5, 0.3353], ["N", 0.0, 0.8333, 0.3353], ["N", 1.0, 0.3333, 0.3353], ["H", 0.3333, 1.0, 0.3153], ["H", 0.1667, 0.1667, 0.3153], ["H", 0.3333, 0.5, 0.3153], ["H", 0.5, 0.8333, 0.3153], ["H", 0.6667, 0.6667, 0.3153], ["H", 0.6667, 0.1667, 0.3153], ["H", 0.8333, 0.5, 0.3153], ["H", 0.0, 0.8333, 0.3153], ["H", 1.0, 0.3333, 0.3153], ["Ga", 0.0025, 0.4969, 0.999], ["Ga", 0.165, 0.8329, 0.0058], ["Ga", 0.0035, 0.9941, 0.9974], ["Ga", 0.1713, 0.3371, 0.9996], ["Ga", 0.3409, 0.6725, 0.9994], ["Ga", 0.3351, 0.168, 0.0055], ["Ga", 0.5022, 0.5033, 0.9995], ["Ga", 0.6719, 0.8307, 0.9982], ["Ga", 0.5137, 0.0082, 0.9955], ["Ga", 0.6849, 0.369, 0.997], ["Ga", 0.8278, 0.6524, 0.0007], ["Ga", 0.84, 0.1669, 0.9996], ["N", 0.1706, 0.6676, 0.0117], ["N", 0.3383, 0.0005, 0.0107], ["N", 0.1683, 0.1681, 0.012], ["N", 0.3359, 0.5024, 0.0126], ["N", 0.5062, 0.8412, 0.0116], ["N", 0.5029, 0.3352, 0.0115], ["N", 0.6662, 0.6642, 0.0141], ["N", 0.8389, 0.9996, 0.012], ["N", 0.6737, 0.1811, 0.0092], ["N", 0.8488, 0.5017, 0.0157], ["N", 0.9955, 0.8259, 0.013], ["N", 0.006, 0.3336, 0.0127], ["Ga", 0.1664, 0.664, 0.0512], ["Ga", 0.3361, 0.9999, 0.0518], ["Ga", 0.1645, 0.1668, 0.0513], ["Ga", 0.3339, 0.5003, 0.0509], ["Ga", 0.5019, 0.8348, 0.0501], ["Ga", 0.5032, 0.3362, 0.0512], ["Ga", 0.6665, 0.6671, 0.0514], ["Ga", 0.8333, 0.9994, 0.0503], ["Ga", 0.6684, 0.1699, 0.0492], ["Ga", 0.8349, 0.4998, 0.0523], ["Ga", 0.997, 0.832, 0.0516], ["Ga", 0.0002, 0.3333, 0.0509], ["N", 0.0, 0.5, 0.0638], ["N", 0.1667, 0.8333, 0.0638], ["N", 0.0, 0.0, 0.0638], ["N", 0.1667, 0.3333, 0.0638], ["N", 0.3333, 0.6667, 0.0638], ["N", 0.3333, 0.1667, 0.0638], ["N", 0.5, 0.5, 0.0638], ["N", 0.6667, 0.8333, 0.0638], ["N", 0.5, 0.0, 0.0638], ["N", 0.6667, 0.3333, 0.0638], ["N", 0.8333, 0.6667, 0.0638], ["N", 0.8333, 0.1667, 0.0638], ["Ga", 0.0, 0.5, 0.1023], ["Ga", 0.1667, 0.8333, 0.1023], ["Ga", 0.0, 0.0, 0.1023], ["Ga", 0.1667, 0.3333, 0.1023], ["Ga", 0.3333, 0.6667, 0.1023], ["Ga", 0.3333, 0.1667, 0.1023], ["Ga", 0.5, 0.5, 0.1023], ["Ga", 0.6667, 0.8333, 0.1023], ["Ga", 0.5, 0.0, 0.1023], ["Ga", 0.6667, 0.3333, 0.1023], ["Ga", 0.8333, 0.6667, 0.1023], ["Ga", 0.8333, 0.1667, 0.1023], ["N", 0.1667, 0.6667, 0.1149], ["N", 0.3333, 1.0, 0.1149], ["N", 0.1667, 0.1667, 0.1149], ["N", 0.3333, 0.5, 0.1149], ["N", 0.5, 0.8333, 0.1149], ["N", 0.5, 0.3333, 0.1149], ["N", 0.6667, 0.6667, 0.1149], ["N", 0.8333, 1.0, 0.1149], ["N", 0.6667, 0.1667, 0.1149], ["N", 0.8333, 0.5, 0.1149], ["N", 0.0, 0.8333, 0.1149], ["N", 1.0, 0.3333, 0.1149], ["Ga", 0.1667, 0.6667, 0.1534], ["Ga", 0.3333, 1.0, 0.1534], ["Ga", 0.1667, 0.1667, 0.1534], ["Ga", 0.3333, 0.5, 0.1534], ["Ga", 0.5, 0.8333, 0.1534], ["Ga", 0.5, 0.3333, 0.1534], ["Ga", 0.6667, 0.6667, 0.1534], ["Ga", 0.8333, 1.0, 0.1534], ["Ga", 0.6667, 0.1667, 0.1534], ["Ga", 0.8333, 0.5, 0.1534], ["Ga", 0.0, 0.8333, 0.1534], ["Ga", 1.0, 0.3333, 0.1534], ["N", 0.0, 0.5, 0.166], ["N", 0.1667, 0.8333, 0.166], ["N", 0.0, 0.0, 0.166], ["N", 0.1667, 0.3333, 0.166], ["N", 0.3333, 0.6667, 0.166], ["N", 0.3333, 0.1667, 0.166], ["N", 0.5, 0.5, 0.166], ["N", 0.6667, 0.8333, 0.166], ["N", 0.5, 0.0, 0.166], ["N", 0.6667, 0.3333, 0.166], ["N", 0.8333, 0.6667, 0.166], ["N", 0.8333, 0.1667, 0.166], ["Ga", 0.0, 0.5, 0.2046], ["Ga", 0.1667, 0.8333, 0.2046], ["Ga", 0.0, 0.0, 0.2046], ["Ga", 0.1667, 0.3333, 0.2046], ["Ga", 0.3333, 0.6667, 0.2046], ["Ga", 0.3333, 0.1667, 0.2046], ["Ga", 0.5, 0.5, 0.2046], ["Ga", 0.6667, 0.8333, 0.2046], ["Ga", 0.5, 0.0, 0.2046], ["Ga", 0.6667, 0.3333, 0.2046], ["Ga", 0.8333, 0.6667, 0.2046], ["Ga", 0.8333, 0.1667, 0.2046], ["N", 0.1667, 0.6667, 0.2172], ["N", 0.3333, 1.0, 0.2172], ["N", 0.1667, 0.1667, 0.2172], ["N", 0.3333, 0.5, 0.2172], ["N", 0.5, 0.8333, 0.2172], ["N", 0.5, 0.3333, 0.2172], ["N", 0.6667, 0.6667, 0.2172], ["N", 0.8333, 1.0, 0.2172], ["N", 0.6667, 0.1667, 0.2172], ["N", 0.8333, 0.5, 0.2172], ["N", 0.0, 0.8333, 0.2172], ["N", 1.0, 0.3333, 0.2172], ["H", 0.3333, 1.0, 0.2373], ["H", 0.1667, 0.1667, 0.2373], ["H", 0.3333, 0.5, 0.2373], ["H", 0.5, 0.8333, 0.2373], ["H", 0.6667, 0.6667, 0.2373], ["H", 0.6667, 0.1667, 0.2373], ["H", 0.8333, 0.5, 0.2373], ["H", 0.0, 0.8333, 0.2373], ["H", 1.0, 0.3333, 0.2373], ["Ca", 0.567, 0.2313, 0.8584], ["Al", 0.0273, 0.6351, 0.6992], ["N", 0.6411, 0.6013, 0.6617], ["Ca", 0.4165, 0.1327, 0.6851], ["O", 0.6363, 0.2189, 0.673], ["O", 0.0061, 0.9708, 0.5934], ["Al", 0.3215, 0.3584, 0.7305], ["Ca", 0.0939, 0.5459, 0.6437], ["O", 0.1569, 0.8889, 0.82], ["O", 0.8587, 0.689, 0.7998], ["O", 0.4527, 0.5346, 0.7307], ["O", 0.3904, 0.0412, 0.7855], ["O", 0.3108, 0.2846, 0.7618], ["Ca", 0.6507, 0.9978, 0.6769], ["Ca", 0.1515, 0.505, 0.8937], ["Ca", 0.7432, 0.9009, 0.8705], ["Al", 0.5038, 0.3506, 0.5982], ["Ca", 0.3415, 0.372, 0.806], ["O", 0.3363, 0.6597, 0.9635], ["O", 0.9474, 0.108, 0.8657], ["O", 0.0002, 0.4785, 0.6846], ["Al", 0.5843, 0.9816, 0.8121], ["Ca", 0.7411, 0.4668, 0.6727], ["O", 0.8846, 0.1597, 0.6924], ["O", 0.1765, 0.3638, 0.962], ["O", 0.375, 0.1976, 0.5844], ["O", 0.6867, 0.1483, 0.7998], ["O", 0.7399, 0.7657, 0.7434], ["O", 0.8745, 0.1721, 0.9635], ["Ca", 0.0523, 0.1767, 0.7679], ["O", 0.1319, 0.0823, 0.6568], ["O", 0.362, 0.5529, 0.9157], ["Ca", 0.4186, 0.4254, 0.6644], ["N", 0.971, 0.3068, 0.9144], ["Al", 0.1219, 0.4576, 0.8127], ["O", 0.6994, 0.938, 0.8287], ["Al", 0.9878, 0.3061, 0.5983], ["O", 0.7266, 0.388, 0.827], ["O", 0.4895, 0.8216, 0.7003], ["O", 0.3042, 0.5608, 0.8144], ["Ca", 0.2651, 0.5711, 0.7003], ["O", 0.896, 0.8149, 0.6348], ["Ca", 0.3187, 0.8422, 0.6121], ["O", 0.1432, 0.3236, 0.5856], ["Ca", 0.1008, 0.1018, 0.8344], ["O", 0.4104, 0.0201, 0.7219], ["O", 0.3494, 0.2816, 0.7018], ["Ca", 0.7521, 0.835, 0.7889], ["Ca", 0.1298, 0.8728, 0.6638], ["O", 0.7432, 0.0121, 0.9089], ["Ca", 0.8358, 0.9888, 0.7231], ["O", 0.3585, 0.0103, 0.6434], ["O", 0.6665, 0.3622, 0.5883], ["N", 0.6781, 0.7997, 0.9626], ["Ca", 0.8718, 0.9633, 0.941], ["O", 0.2083, 0.76, 0.6926], ["Ca", 0.564, 0.5441, 0.8966], ["Al", 0.8743, 0.1717, 0.8906], ["Al", 0.3306, 0.0312, 0.8193], ["Al", 0.0259, 0.8363, 0.796], ["O", 0.7883, 0.8876, 0.6795], ["O", 0.7094, 0.0497, 0.6341], ["Al", 0.8368, 0.4834, 0.6021], ["O", 0.0411, 0.9746, 0.9639], ["O", 0.0564, 0.0254, 0.7301], ["Ca", 0.5048, 0.7057, 0.829], ["Ca", 0.6269, 0.5309, 0.7583], ["O", 0.558, 0.574, 0.7976], ["Ca", 0.6962, 0.5656, 0.8356], ["Al", 0.3574, 0.8433, 0.7166], ["Ca", 0.5592, 0.2624, 0.7982], ["O", 0.0182, 0.3083, 0.6313], ["O", 0.0887, 0.7346, 0.6289], ["Al", 0.117, 0.6505, 0.7559], ["O", 0.9662, 0.4525, 0.5874], ["Ca", 0.8695, 0.4544, 0.8697], ["Ca", 0.6042, 0.7022, 0.704], ["Al", 0.0102, 0.3335, 0.9492], ["Ca", 0.5739, 0.1733, 0.6299], ["Ca", 0.6283, 0.1231, 0.7571], ["Ca", 0.8602, 0.2783, 0.661], ["Ca", 0.8633, 0.4787, 0.7921], ["O", 0.8239, 0.4329, 0.6343], ["N", 0.3593, 0.2002, 0.8299], ["O", 0.9952, 0.9789, 0.7927], ["O", 0.8601, 0.6504, 0.5903], ["Ca", 0.7138, 0.1668, 0.9356], ["O", 0.0252, 0.4396, 0.8413], ["Ca", 0.8613, 0.2066, 0.8324], ["O", 0.9859, 0.47, 0.9627], ["N", 0.0904, 0.5408, 0.7841], ["Ca", 0.9462, 0.3374, 0.725], ["O", 0.6164, 0.6787, 0.8612], ["Al", 0.3334, 0.512, 0.9493], ["O", 0.6794, 0.3593, 0.7613], ["O", 0.6521, 0.4323, 0.8763], ["Ca", 0.679, 0.6838, 0.6161], ["O", 0.1625, 0.3572, 0.7232], ["O", 0.5323, 0.0149, 0.9594], ["O", 0.9811, 0.5831, 0.7323], ["Ca", 0.3931, 0.629, 0.7675], ["O", 0.479, 0.501, 0.9618], ["O", 0.2929, 0.531, 0.6552], ["O", 0.1689, 0.8689, 0.5869], ["O", 0.677, 0.854, 0.5901], ["Ca", 0.9482, 0.7895, 0.734], ["Ca", 0.5129, 0.823, 0.94], ["Al", 0.0073, 0.8068, 0.6071], ["O", 0.3212, 0.6635, 0.5906], ["Ca", 0.9211, 0.6067, 0.9343], ["N", 0.2876, 0.7139, 0.742], ["O", 0.7448, 0.6691, 0.9229], ["O", 0.7599, 0.2098, 0.8716], ["O", 0.5174, 0.8386, 0.7895], ["O", 0.0238, 0.5997, 0.8986], ["Ca", 0.1038, 0.168, 0.6946], ["Al", 0.6845, 0.0088, 0.6007], ["Al", 0.6655, 0.631, 0.9542], ["Ca", 0.9294, 0.0379, 0.6395], ["Ca", 0.2429, 0.1028, 0.6192], ["O", 0.8416, 0.1444, 0.75], ["O", 0.0961, 0.2803, 0.8087], ["O", 0.458, 0.3133, 0.631], ["N", 0.9218, 0.7067, 0.6881], ["N", 0.74, 0.5298, 0.9707], ["Al", 0.8173, 0.7534, 0.6672], ["O", 0.1039, 0.8066, 0.767], ["O", 0.8349, 0.1576, 0.5862], ["Ca", 0.2829, 0.7864, 0.7982], ["Ca", 0.3087, 0.4876, 0.6115], ["Ca", 0.267, 0.0509, 0.7518], ["O", 0.5329, 0.0125, 0.5901], ["O", 0.4399, 0.9609, 0.8314], ["O", 0.5068, 0.5046, 0.5887]]}, "structure_after_r2scan": {"lattice_angstrom": [[9.567, 5.524, 0.0], [-9.567, 5.524, 0.0], [0.0, 0.0, 50.78]], "sites_fractional": [["Ga", 0.999, 0.4967, 0.5511], ["Ga", 0.1648, 0.836, 0.5526], ["Ga", 0.9997, 0.9945, 0.5572], ["Ga", 0.1644, 0.3287, 0.5508], ["Ga", 0.3298, 0.6654, 0.5555], ["Ga", 0.3327, 0.165, 0.5501], ["Ga", 0.4973, 0.5021, 0.5518], ["Ga", 0.6661, 0.8341, 0.554], ["Ga", 0.4985, 0.9993, 0.5537], ["Ga", 0.6627, 0.3323, 0.5509], ["Ga", 0.8348, 0.6644, 0.5524], ["Ga", 0.8316, 0.1629, 0.5498], ["N", 0.1645, 0.6664, 0.5408], ["N", 0.335, 0.9983, 0.5395], ["N", 0.1615, 0.1593, 0.5402], ["N", 0.331, 0.5005, 0.5401], ["N", 0.4981, 0.8314, 0.541], ["N", 0.5003, 0.3373, 0.5387], ["N", 0.6682, 0.6679, 0.5413], ["N", 0.8355, 0.9966, 0.5406], ["N", 0.6642, 0.1661, 0.5399], ["N", 0.8318, 0.4981, 0.5396], ["N", 0.9962, 0.8317, 0.5401], ["N", 0.9976, 0.3309, 0.5385], ["Ga", 0.1674, 0.6673, 0.502], ["Ga", 0.334, 0.9992, 0.5013], ["Ga", 0.1646, 0.1645, 0.5017], ["Ga", 0.3331, 0.5009, 0.5016], ["Ga", 0.4994, 0.8328, 0.5023], ["Ga", 0.5001, 0.3343, 0.5007], ["Ga", 0.6673, 0.6675, 0.5019], ["Ga", 0.8345, 0.9984, 0.502], ["Ga", 0.6655, 0.1661, 0.5012], ["Ga", 0.8333, 0.5002, 0.5011], ["Ga", 0.9997, 0.8341, 0.5019], ["Ga", 0.9998, 0.3333, 0.5006], ["N", 0.0, 0.5, 0.4888], ["N", 0.1667, 0.8333, 0.4888], ["N", 0.0, 0.0, 0.4888], ["N", 0.1667, 0.3333, 0.4888], ["N", 0.3333, 0.6667, 0.4888], ["N", 0.3333, 0.1667, 0.4888], ["N", 0.5, 0.5, 0.4888], ["N", 0.6667, 0.8333, 0.4888], ["N", 0.5, 0.0, 0.4888], ["N", 0.6667, 0.3333, 0.4888], ["N", 0.8333, 0.6667, 0.4888], ["N", 0.8333, 0.1667, 0.4888], ["Ga", 0.0, 0.5, 0.4502], ["Ga", 0.1667, 0.8333, 0.4502], ["Ga", 0.0, 0.0, 0.4502], ["Ga", 0.1667, 0.3333, 0.4502], ["Ga", 0.3333, 0.6667, 0.4502], ["Ga", 0.3333, 0.1667, 0.4502], ["Ga", 0.5, 0.5, 0.4502], ["Ga", 0.6667, 0.8333, 0.4502], ["Ga", 0.5, 0.0, 0.4502], ["Ga", 0.6667, 0.3333, 0.4502], ["Ga", 0.8333, 0.6667, 0.4502], ["Ga", 0.8333, 0.1667, 0.4502], ["N", 0.1667, 0.6667, 0.4376], ["N", 0.3333, 1.0, 0.4376], ["N", 0.1667, 0.1667, 0.4376], ["N", 0.3333, 0.5, 0.4376], ["N", 0.5, 0.8333, 0.4376], ["N", 0.5, 0.3333, 0.4376], ["N", 0.6667, 0.6667, 0.4376], ["N", 0.8333, 1.0, 0.4376], ["N", 0.6667, 0.1667, 0.4376], ["N", 0.8333, 0.5, 0.4376], ["N", 0.0, 0.8333, 0.4376], ["N", 1.0, 0.3333, 0.4376], ["Ga", 0.1667, 0.6667, 0.3991], ["Ga", 0.3333, 1.0, 0.3991], ["Ga", 0.1667, 0.1667, 0.3991], ["Ga", 0.3333, 0.5, 0.3991], ["Ga", 0.5, 0.8333, 0.3991], ["Ga", 0.5, 0.3333, 0.3991], ["Ga", 0.6667, 0.6667, 0.3991], ["Ga", 0.8333, 1.0, 0.3991], ["Ga", 0.6667, 0.1667, 0.3991], ["Ga", 0.8333, 0.5, 0.3991], ["Ga", 0.0, 0.8333, 0.3991], ["Ga", 1.0, 0.3333, 0.3991], ["N", 0.0, 0.5, 0.3865], ["N", 0.1667, 0.8333, 0.3865], ["N", 0.0, 0.0, 0.3865], ["N", 0.1667, 0.3333, 0.3865], ["N", 0.3333, 0.6667, 0.3865], ["N", 0.3333, 0.1667, 0.3865], ["N", 0.5, 0.5, 0.3865], ["N", 0.6667, 0.8333, 0.3865], ["N", 0.5, 0.0, 0.3865], ["N", 0.6667, 0.3333, 0.3865], ["N", 0.8333, 0.6667, 0.3865], ["N", 0.8333, 0.1667, 0.3865], ["Ga", 0.0, 0.5, 0.348], ["Ga", 0.1667, 0.8333, 0.348], ["Ga", 0.0, 0.0, 0.348], ["Ga", 0.1667, 0.3333, 0.348], ["Ga", 0.3333, 0.6667, 0.348], ["Ga", 0.3333, 0.1667, 0.348], ["Ga", 0.5, 0.5, 0.348], ["Ga", 0.6667, 0.8333, 0.348], ["Ga", 0.5, 0.0, 0.348], ["Ga", 0.6667, 0.3333, 0.348], ["Ga", 0.8333, 0.6667, 0.348], ["Ga", 0.8333, 0.1667, 0.348], ["N", 0.1667, 0.6667, 0.3353], ["N", 0.3333, 1.0, 0.3353], ["N", 0.1667, 0.1667, 0.3353], ["N", 0.3333, 0.5, 0.3353], ["N", 0.5, 0.8333, 0.3353], ["N", 0.5, 0.3333, 0.3353], ["N", 0.6667, 0.6667, 0.3353], ["N", 0.8333, 1.0, 0.3353], ["N", 0.6667, 0.1667, 0.3353], ["N", 0.8333, 0.5, 0.3353], ["N", 0.0, 0.8333, 0.3353], ["N", 1.0, 0.3333, 0.3353], ["H", 0.3333, 1.0, 0.3153], ["H", 0.1667, 0.1667, 0.3153], ["H", 0.3333, 0.5, 0.3153], ["H", 0.5, 0.8333, 0.3153], ["H", 0.6667, 0.6667, 0.3153], ["H", 0.6667, 0.1667, 0.3153], ["H", 0.8333, 0.5, 0.3153], ["H", 0.0, 0.8333, 0.3153], ["H", 1.0, 0.3333, 0.3153], ["Ga", 0.9986, 0.4956, 0.9985], ["Ga", 0.1627, 0.8325, 0.0052], ["Ga", 0.0011, 0.996, 0.9978], ["Ga", 0.1679, 0.3373, 0.9999], ["Ga", 0.3392, 0.6727, 0.9993], ["Ga", 0.3324, 0.1676, 0.0052], ["Ga", 0.4997, 0.5035, 0.9991], ["Ga", 0.6704, 0.8304, 0.9981], ["Ga", 0.5111, 0.0073, 0.996], ["Ga", 0.6814, 0.3694, 0.997], ["Ga", 0.8239, 0.6528, 0.0005], ["Ga", 0.8355, 0.1668, 0.0003], ["N", 0.1679, 0.6669, 0.0114], ["N", 0.3358, 0.0002, 0.011], ["N", 0.1667, 0.169, 0.0123], ["N", 0.3337, 0.5024, 0.0126], ["N", 0.5046, 0.8407, 0.0117], ["N", 0.4999, 0.3354, 0.0115], ["N", 0.6632, 0.6638, 0.0142], ["N", 0.8364, 0.0, 0.0123], ["N", 0.6702, 0.1809, 0.0098], ["N", 0.8466, 0.5025, 0.0155], ["N", 0.9939, 0.8267, 0.0127], ["N", 0.0031, 0.3338, 0.013], ["Ga", 0.1661, 0.664, 0.0509], ["Ga", 0.3359, 0.9999, 0.0515], ["Ga", 0.1644, 0.1672, 0.0512], ["Ga", 0.3338, 0.5004, 0.0507], ["Ga", 0.5018, 0.8347, 0.05], ["Ga", 0.5028, 0.3363, 0.051], ["Ga", 0.666, 0.667, 0.0513], ["Ga", 0.8329, 0.9993, 0.0503], ["Ga", 0.6676, 0.1699, 0.0492], ["Ga", 0.835, 0.5, 0.052], ["Ga", 0.9966, 0.8318, 0.0513], ["Ga", 0.9999, 0.3335, 0.0509], ["N", 0.0, 0.5, 0.0638], ["N", 0.1667, 0.8333, 0.0638], ["N", 0.0, 0.0, 0.0638], ["N", 0.1667, 0.3333, 0.0638], ["N", 0.3333, 0.6667, 0.0638], ["N", 0.3333, 0.1667, 0.0638], ["N", 0.5, 0.5, 0.0638], ["N", 0.6667, 0.8333, 0.0638], ["N", 0.5, 0.0, 0.0638], ["N", 0.6667, 0.3333, 0.0638], ["N", 0.8333, 0.6667, 0.0638], ["N", 0.8333, 0.1667, 0.0638], ["Ga", 0.0, 0.5, 0.1023], ["Ga", 0.1667, 0.8333, 0.1023], ["Ga", 0.0, 0.0, 0.1023], ["Ga", 0.1667, 0.3333, 0.1023], ["Ga", 0.3333, 0.6667, 0.1023], ["Ga", 0.3333, 0.1667, 0.1023], ["Ga", 0.5, 0.5, 0.1023], ["Ga", 0.6667, 0.8333, 0.1023], ["Ga", 0.5, 0.0, 0.1023], ["Ga", 0.6667, 0.3333, 0.1023], ["Ga", 0.8333, 0.6667, 0.1023], ["Ga", 0.8333, 0.1667, 0.1023], ["N", 0.1667, 0.6667, 0.1149], ["N", 0.3333, 1.0, 0.1149], ["N", 0.1667, 0.1667, 0.1149], ["N", 0.3333, 0.5, 0.1149], ["N", 0.5, 0.8333, 0.1149], ["N", 0.5, 0.3333, 0.1149], ["N", 0.6667, 0.6667, 0.1149], ["N", 0.8333, 1.0, 0.1149], ["N", 0.6667, 0.1667, 0.1149], ["N", 0.8333, 0.5, 0.1149], ["N", 0.0, 0.8333, 0.1149], ["N", 1.0, 0.3333, 0.1149], ["Ga", 0.1667, 0.6667, 0.1534], ["Ga", 0.3333, 1.0, 0.1534], ["Ga", 0.1667, 0.1667, 0.1534], ["Ga", 0.3333, 0.5, 0.1534], ["Ga", 0.5, 0.8333, 0.1534], ["Ga", 0.5, 0.3333, 0.1534], ["Ga", 0.6667, 0.6667, 0.1534], ["Ga", 0.8333, 1.0, 0.1534], ["Ga", 0.6667, 0.1667, 0.1534], ["Ga", 0.8333, 0.5, 0.1534], ["Ga", 0.0, 0.8333, 0.1534], ["Ga", 1.0, 0.3333, 0.1534], ["N", 0.0, 0.5, 0.166], ["N", 0.1667, 0.8333, 0.166], ["N", 0.0, 0.0, 0.166], ["N", 0.1667, 0.3333, 0.166], ["N", 0.3333, 0.6667, 0.166], ["N", 0.3333, 0.1667, 0.166], ["N", 0.5, 0.5, 0.166], ["N", 0.6667, 0.8333, 0.166], ["N", 0.5, 0.0, 0.166], ["N", 0.6667, 0.3333, 0.166], ["N", 0.8333, 0.6667, 0.166], ["N", 0.8333, 0.1667, 0.166], ["Ga", 0.0, 0.5, 0.2046], ["Ga", 0.1667, 0.8333, 0.2046], ["Ga", 0.0, 0.0, 0.2046], ["Ga", 0.1667, 0.3333, 0.2046], ["Ga", 0.3333, 0.6667, 0.2046], ["Ga", 0.3333, 0.1667, 0.2046], ["Ga", 0.5, 0.5, 0.2046], ["Ga", 0.6667, 0.8333, 0.2046], ["Ga", 0.5, 0.0, 0.2046], ["Ga", 0.6667, 0.3333, 0.2046], ["Ga", 0.8333, 0.6667, 0.2046], ["Ga", 0.8333, 0.1667, 0.2046], ["N", 0.1667, 0.6667, 0.2172], ["N", 0.3333, 1.0, 0.2172], ["N", 0.1667, 0.1667, 0.2172], ["N", 0.3333, 0.5, 0.2172], ["N", 0.5, 0.8333, 0.2172], ["N", 0.5, 0.3333, 0.2172], ["N", 0.6667, 0.6667, 0.2172], ["N", 0.8333, 1.0, 0.2172], ["N", 0.6667, 0.1667, 0.2172], ["N", 0.8333, 0.5, 0.2172], ["N", 0.0, 0.8333, 0.2172], ["N", 1.0, 0.3333, 0.2172], ["H", 0.3333, 1.0, 0.2373], ["H", 0.1667, 0.1667, 0.2373], ["H", 0.3333, 0.5, 0.2373], ["H", 0.5, 0.8333, 0.2373], ["H", 0.6667, 0.6667, 0.2373], ["H", 0.6667, 0.1667, 0.2373], ["H", 0.8333, 0.5, 0.2373], ["H", 0.0, 0.8333, 0.2373], ["H", 1.0, 0.3333, 0.2373], ["Ca", 0.5338, 0.2036, 0.8606], ["Al", 0.0058, 0.6205, 0.7005], ["N", 0.6229, 0.5901, 0.662], ["Ca", 0.4041, 0.1209, 0.6879], ["O", 0.6225, 0.2136, 0.6739], ["O", 0.997, 0.9647, 0.5937], ["Al", 0.2848, 0.3332, 0.7308], ["Ca", 0.0835, 0.5418, 0.6466], ["O", 0.1198, 0.8693, 0.8222], ["O", 0.8236, 0.6667, 0.8041], ["O", 0.4122, 0.512, 0.7295], ["O", 0.3508, 0.0152, 0.7875], ["O", 0.2831, 0.2685, 0.7627], ["Ca", 0.6342, 0.9802, 0.6773], ["Ca", 0.1207, 0.4779, 0.8914], ["Ca", 0.7149, 0.8695, 0.8725], ["Al", 0.4934, 0.3454, 0.5987], ["Ca", 0.3052, 0.3462, 0.8072], ["O", 0.3356, 0.6621, 0.9635], ["O", 0.914, 0.08, 0.8666], ["O", 0.9761, 0.4631, 0.6857], ["Al", 0.547, 0.9543, 0.8145], ["Ca", 0.7307, 0.4602, 0.6719], ["O", 0.8531, 0.1426, 0.6943], ["O", 0.1668, 0.3629, 0.9628], ["O", 0.3648, 0.1927, 0.5849], ["O", 0.6484, 0.1198, 0.8018], ["O", 0.7031, 0.7369, 0.7452], ["O", 0.8623, 0.1692, 0.9644], ["Ca", 0.014, 0.1521, 0.7692], ["O", 0.1123, 0.0716, 0.6562], ["O", 0.3357, 0.5364, 0.9153], ["Ca", 0.3981, 0.409, 0.6662], ["N", 0.9547, 0.279, 0.9153], ["Al", 0.0867, 0.4323, 0.8139], ["O", 0.6595, 0.9111, 0.8319], ["Al", 0.9798, 0.3056, 0.5989], ["O", 0.6944, 0.3635, 0.8288], ["O", 0.4757, 0.8175, 0.7037], ["O", 0.2686, 0.5321, 0.8155], ["Ca", 0.2383, 0.5491, 0.7032], ["O", 0.8811, 0.8061, 0.6354], ["Ca", 0.3075, 0.8345, 0.6132], ["O", 0.1341, 0.3209, 0.5861], ["Ca", 0.0649, 0.0754, 0.8352], ["O", 0.3791, 0.0008, 0.7243], ["O", 0.3161, 0.2555, 0.7028], ["Ca", 0.7108, 0.7993, 0.7911], ["Ca", 0.1132, 0.8627, 0.665], ["O", 0.7153, 0.993, 0.9104], ["Ca", 0.797, 0.9663, 0.7258], ["O", 0.3477, 0.0018, 0.6448], ["O", 0.6573, 0.3592, 0.5885], ["N", 0.6796, 0.8003, 0.9626], ["Ca", 0.8729, 0.9799, 0.9413], ["O", 0.1876, 0.7413, 0.693], ["Ca", 0.5286, 0.5159, 0.8978], ["Al", 0.8484, 0.1497, 0.891], ["Al", 0.2945, 0.0083, 0.8217], ["Al", 0.9882, 0.8131, 0.7981], ["O", 0.7676, 0.8715, 0.6825], ["O", 0.6993, 0.0437, 0.6344], ["Al", 0.8278, 0.4782, 0.6024], ["O", 0.0399, 0.9832, 0.9643], ["O", 0.0203, 0.0054, 0.7323], ["Ca", 0.4628, 0.6805, 0.8318], ["Ca", 0.5778, 0.4969, 0.7587], ["O", 0.5217, 0.5488, 0.7986], ["Ca", 0.6513, 0.5342, 0.8368], ["Al", 0.3318, 0.8253, 0.7184], ["Ca", 0.5239, 0.2356, 0.8005], ["O", 0.0111, 0.3083, 0.6317], ["O", 0.0768, 0.7285, 0.6297], ["Al", 0.0818, 0.6272, 0.7573], ["O", 0.9572, 0.4489, 0.5873], ["Ca", 0.8373, 0.4353, 0.8688], ["Ca", 0.5779, 0.6844, 0.7052], ["Al", 0.999, 0.3263, 0.9491], ["Ca", 0.562, 0.1685, 0.6316], ["Ca", 0.5918, 0.0987, 0.7589], ["Ca", 0.8455, 0.2645, 0.6616], ["Ca", 0.8266, 0.4605, 0.7932], ["O", 0.8122, 0.4222, 0.6342], ["N", 0.3279, 0.1789, 0.8319], ["O", 0.9543, 0.953, 0.7942], ["O", 0.8518, 0.6453, 0.5906], ["Ca", 0.7018, 0.1643, 0.9348], ["O", 0.9977, 0.4123, 0.8438], ["Ca", 0.8259, 0.1795, 0.8336], ["O", 0.9749, 0.464, 0.9625], ["N", 0.0539, 0.5176, 0.7857], ["Ca", 0.912, 0.3163, 0.726], ["O", 0.5778, 0.6489, 0.8627], ["Al", 0.3213, 0.5099, 0.949], ["O", 0.6398, 0.3346, 0.7637], ["O", 0.6178, 0.4037, 0.8787], ["Ca", 0.665, 0.6761, 0.617], ["O", 0.1259, 0.3303, 0.724], ["O", 0.5267, 0.013, 0.9602], ["O", 0.9501, 0.5636, 0.733], ["Ca", 0.3548, 0.6031, 0.7697], ["O", 0.4699, 0.5012, 0.9617], ["O", 0.2779, 0.5208, 0.6571], ["O", 0.1601, 0.863, 0.5877], ["O", 0.6713, 0.8527, 0.5907], ["Ca", 0.9142, 0.7684, 0.7349], ["Ca", 0.5148, 0.826, 0.9392], ["Al", 0.9959, 0.7993, 0.6078], ["O", 0.3156, 0.6588, 0.5913], ["Ca", 0.8966, 0.591, 0.9324], ["N", 0.2539, 0.6934, 0.7435], ["O", 0.7207, 0.6498, 0.9215], ["O", 0.7332, 0.1927, 0.8741], ["O", 0.4792, 0.8108, 0.7921], ["O", 0.9947, 0.5727, 0.898], ["Ca", 0.0655, 0.139, 0.6953], ["Al", 0.6741, 0.0059, 0.6011], ["Al", 0.6567, 0.6282, 0.9534], ["Ca", 0.9225, 0.0308, 0.6347], ["Ca", 0.2376, 0.0945, 0.6204], ["O", 0.8067, 0.1262, 0.7517], ["O", 0.0593, 0.254, 0.8099], ["O", 0.4449, 0.3064, 0.6314], ["N", 0.9055, 0.6969, 0.6886], ["N", 0.7305, 0.5287, 0.9712], ["Al", 0.7988, 0.744, 0.6683], ["O", 0.0637, 0.7806, 0.7691], ["O", 0.8279, 0.1542, 0.587], ["Ca", 0.2479, 0.768, 0.7989], ["Ca", 0.2956, 0.4796, 0.6134], ["Ca", 0.232, 0.0286, 0.7536], ["O", 0.5226, 0.0079, 0.5904], ["O", 0.4026, 0.9371, 0.8336], ["O", 0.4962, 0.4991, 0.5891]]}, "definitions": "The barrier for holes is the channel's valence edge less the insulator's, and that for electrons is the insulator's conduction edge less the channel's. By our own rule, the glass's valence edge passes over one filled level for every 20 anions, which in oxides usually puts it 0.2 to 0.7 eV under the highest, and with nitrogen can put it further. Its conduction edge passes over up to as many empty levels that are spread over fewer than ten atoms.", "run_times": ["r²SCAN and HSE06 on the channel's crystal (4 atoms): 11 s on 16 vCPUs (Intel Xeon).", "melt, quench and vibrations of the glass with PET-MAD, 6 runs (113 atoms): 2,043 to 2,479 s each on 4 vCPUs (AMD EPYC).", "r²SCAN relaxation of the glass in the DFT code, 6 runs (113 atoms): 117 to 490 s each on 16 vCPUs (Intel Xeon).", "levels of the glass in the DFT code, once with HSE06 and twice with dielectric-dependent PBE0, 6 runs (113 atoms): 355 to 992 s each on 16 vCPUs (Intel Xeon).", "melt and quench of the insulator on the channel with PET-MAD, 10 runs (302 atoms): 998 to 2,071 s each on 16 vCPUs (AMD EPYC, Intel Xeon).", "r²SCAN relaxation of the stack in the DFT code, 10 runs (392 atoms): 447 to 1,604 s each on 16 vCPUs (Intel Xeon)."]}